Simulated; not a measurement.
{"material": "amorphous SiO₂/largely crystalline HfO₂ with an oxide layer of 75% V and 25% Ta", "family": "dipole layers between amorphous silica and largely crystalline hafnia", "design": {"dopant": "Ta", "codopant": "V", "share": 75}, "added_cations_1e14_per_cm2": {"Ta": 1.81, "V": 5.44}, "method": "Learned potentials made this structure. NEP89 quenched the two films, and PET-MAD relaxed them, and then, with every mass set to 25 u, melted the middle of the stack at 5000 K, held it at 3200 K for 4.5 ps, cooled it to 1400 K in 9 ps and then to 100 K, and relaxed it. r²SCAN at 500 eV (PAW, Γ point, dipole correction) then relaxed it for up to 12 steps, towards 0.12 eV/Å. Atoms tagged 0 stayed where the potentials put them, and those tagged 2 moved as one body. The undoped stacks' and crystalline oxides' values were calculated beforehand in the DFT code, with the same PAW files. A threshold shift is the vacuum step of a blank, which is the same stack with a layer of HfO₂, less this stack's.", "check_against_measurements": "This method missed its check: for six elements, differences between mean shifts were 0.32 V off, where 0.25 was allowed and predicting no change gives 0.44. That supports a large change's direction, and not its size. The other quantities are unchecked. No measured shift was compared for V.", "limits": "There is no silicon channel, gate metal or fixed charge, and the layer was put at the interface by hand. The potentials have no explicit long-range electrostatics. PET-MAD's energies favour large dipoles more than r²SCAN's do, so it probably exaggerates differences between layers. The slab's free faces can set its gap. The melt's height is fixed by an assumed volume for each oxide, which the added thickness mostly repeats.", "note": "This is one small glass. Its step scatters from glass to glass by 0.6 to 1.2 V, depending on the layer, so only the mean of many is a prediction. A state's shares are as the DFT code divides it among the atoms, and another division would give other shares.", "zero_of_the_shifts": "The blank only adds HfO₂ to HfO₂, which should shift nothing, yet its vacuum step lies 0.26 ± 0.05 V from that of the stack with no layer, for an unknown cause. So the zero of these shifts is unsure by about that much, and those from the blank were mostly more negative than the measured ones.", "threshold_shift_of_all_cells_V": {"mean": -0.383, "standard_error": 0.068, "cells": 124, "mean_from_the_stack_with_no_layer": -0.123}, "r2SCAN": {"vacuum_step_hafnia_less_silica_eV": -1.896, "slab_gap_eV": 2.944, "highest_filled_state_shares": {"Si": 0.0, "O": 0.94, "Hf": 0.02, "Ta": 0.0, "V": 0.04}, "lowest_empty_state_shares": {"Si": 0.0, "O": 0.29, "Hf": 0.03, "Ta": 0.02, "V": 0.66}, "threshold_shift_V": 0.117, "largest_force_left_eV_per_angstrom": 0.079, "dopants": {"Ta": {"effective_coordination_number": 4.6, "oxygen_bond_angstrom": 1.908, "share_of_its_oxygens_on_Si": 0.3, "share_of_its_oxygens_on_Hf": 0.3}, "V": {"effective_coordination_number": 3.87, "oxygen_bond_angstrom": 1.71, "share_of_its_oxygens_on_Si": 0.0, "share_of_its_oxygens_on_Hf": 0.7}}, "Si_O_Si_bridges": 46, "oxygens_on_one_Si": 4, "O_O_bonds": 0}, "structure_from_the_learned_potentials": {"cell_angstrom": [10.5, 10.5, 30.0], "elements": "Si O O Si O O O O O O O O O O Si O O O O Si O Si O Si O O O Si O O Si O Si Si O O O O O Si O O Si Si Si Si Si O O O O O O Si Si O O O Si Si Si Si O O O O O O Si Si O O O O O Hf O O Hf Hf O O O Hf Hf O Hf O Hf O O Hf O O O O O O O O O O Hf Hf O Hf O Hf Hf Hf O O Hf O O O O O O O O Hf O O O O O O Hf O O Hf O Hf Hf O Hf O Hf Hf Hf O O O Ta O O O V O O O O O O V O V Ta O V O O O O O V O O V O O", "tags": "0110000011001011011111110101001001100110111010111110011011000011000001101222211212122212221112222212212111211111211122111211212112221111222121221111111111111111111111111111", "positions_angstrom": [[5.218, 5.362, 8.02], [1.496, 6.206, 11.636], [8.386, 3.834, 9.27], [4.324, 3.213, 6.132], [1.137, 1.319, 5.947], [6.629, 0.207, 6.15], [0.399, 10.289, 8.102], [4.559, 6.758, 7.462], [2.777, 4.789, 9.824], [4.57, 3.179, 11.367], [2.836, 3.386, 5.49], [2.194, 7.564, 6.677], [0.906, 8.768, 10.12], [7.838, 1.337, 8.267], [1.88, 3.482, 9.328], [9.648, 5.996, 10.324], [4.456, 1.588, 6.26], [8.82, 8.795, 9.569], [6.962, 7.306, 11.274], [8.719, 0.479, 11.771], [5.528, 5.096, 9.585], [4.673, 9.59, 9.388], [4.156, 10.118, 10.814], [5.817, 3.952, 10.741], [0.028, 6.51, 5.529], [10.214, 10.373, 11.925], [10.154, 7.907, 7.682], [10.372, 6.274, 11.795], [5.563, 3.87, 5.255], [4.366, 4.037, 7.554], [3.122, 2.61, 11.709], [4.326, 9.26, 6.309], [7.028, 4.199, 5.957], [9.623, 4.839, 9.162], [10.208, 7.836, 12.224], [3.38, 8.829, 8.674], [7.637, 2.713, 6.166], [6.048, 8.731, 9.519], [8.268, 1.196, 13.114], [1.472, 2.885, 6.226], [4.202, 6.205, 11.707], [7.543, 9.896, 11.445], [7.406, 8.646, 10.421], [0.607, 7.782, 6.359], [2.824, 5.33, 11.405], [0.201, 0.11, 6.48], [0.623, 9.072, 11.705], [6.43, 4.884, 11.945], [3.174, 1.26, 12.596], [1.297, 2.857, 18.337], [5.842, 7.115, 13.584], [1.792, 2.91, 7.818], [9.182, 0.542, 6.169], [5.848, 6.415, 12.098], [7.961, 2.311, 9.546], [9.522, 5.233, 7.579], [6.537, 2.61, 10.215], [2.326, 2.274, 10.32], [10.381, 8.952, 8.915], [7.81, 1.194, 6.665], [5.103, 0.162, 6.702], [3.623, 8.076, 7.248], [0.371, 3.93, 9.594], [8.918, 1.551, 10.574], [5.194, 0.178, 8.309], [0.514, 9.245, 5.645], [6.644, 5.122, 7.252], [0.252, 3.848, 5.753], [9.777, 5.136, 5.991], [3.469, 10.174, 12.288], [2.504, 3.992, 12.345], [8.309, 4.967, 5.27], [9.69, 1.763, 16.762], [5.369, 8.502, 22.92], [5.37, 5.783, 22.735], [1.872, 7.037, 24.317], [1.871, 5.784, 22.735], [9.82, 4.52, 18.736], [8.972, 5.425, 20.396], [5.367, 1.782, 24.309], [7.042, 1.45, 18.225], [3.617, 0.489, 24.673], [3.717, 7.005, 20.858], [7.118, 9.62, 23.206], [0.119, 4.375, 23.223], [1.866, 3.257, 22.927], [10.04, 8.338, 18.947], [7.116, 2.929, 24.743], [8.866, 1.782, 24.311], [8.869, 3.26, 22.93], [5.566, 6.869, 19.168], [1.823, 3.226, 20.351], [0.436, 0.331, 18.778], [7.118, 8.184, 24.739], [1.862, 0.533, 22.722], [8.873, 5.788, 22.742], [8.866, 0.535, 22.722], [1.871, 8.504, 22.919], [1.756, 8.343, 19.802], [0.117, 2.928, 24.745], [5.367, 0.531, 22.721], [2.98, 10.158, 18.563], [3.619, 4.372, 23.216], [1.814, 0.074, 20.423], [0.289, 4.557, 21.167], [5.181, 5.534, 20.629], [3.62, 8.185, 24.738], [1.704, 6.457, 20.742], [5.238, 0.663, 20.56], [6.939, 6.405, 17.508], [3.554, 7.136, 15.062], [5.678, 2.639, 20.143], [5.37, 7.036, 24.318], [6.991, 4.449, 18.418], [3.551, 4.386, 21.102], [0.493, 1.761, 20.799], [7.116, 0.487, 24.678], [3.622, 5.74, 24.69], [3.736, 9.752, 21.053], [4.332, 1.643, 17.293], [3.144, 1.678, 20.413], [3.62, 9.62, 23.202], [7.087, 4.934, 21.1], [10.013, 7.154, 15.067], [7.12, 5.741, 24.696], [1.904, 5.115, 19.281], [8.87, 8.506, 22.928], [10.46, 9.73, 21.061], [9.054, 0.683, 20.59], [5.369, 3.256, 22.924], [0.127, 5.741, 24.699], [1.866, 1.782, 24.31], [10.249, 7.032, 20.592], [3.954, 8.356, 19.33], [7.053, 9.887, 17.6], [5.512, 9.763, 18.999], [0.121, 9.622, 23.204], [0.114, 0.487, 24.679], [8.872, 7.039, 24.324], [8.565, 1.284, 15.025], [7.119, 4.374, 23.221], [4.122, 9.78, 15.935], [3.617, 2.93, 24.739], [0.124, 8.185, 24.738], [9.274, 5.069, 14.871], [2.441, 4.941, 16.749], [8.629, 3.338, 14.766], [9.751, 5.367, 12.992], [3.561, 6.138, 16.594], [2.08, 9.33, 12.359], [7.852, 5.773, 15.855], [3.271, 7.327, 17.761], [8.595, 9.847, 19.041], [5.123, 5.56, 16.806], [0.35, 6.628, 17.889], [7.051, 2.866, 19.124], [0.478, 8.88, 17.086], [0.637, 5.022, 17.791], [4.945, 8.322, 14.823], [7.103, 0.047, 21.085], [9.816, 8.593, 15.898], [8.36, 6.827, 19.027], [9.651, 10.028, 14.968], [7.099, 0.339, 15.888], [8.448, 8.36, 17.034], [4.479, 9.5, 13.37], [0.641, 1.489, 17.525], [1.818, 0.992, 16.359], [6.052, 8.161, 16.453], [3.39, 0.394, 17.016], [0.076, 4.608, 16.122], [8.448, 2.63, 20.115]]}, "structure_after_r2SCAN": {"cell_angstrom": [10.5, 10.5, 30.0], "elements": "Si O O Si O O O O O O O O O O Si O O O O Si O Si O Si O O O Si O O Si O Si Si O O O O O Si O O Si Si Si Si Si O O O O O O Si Si O O O Si Si Si Si O O O O O O Si Si O O O O O Hf O O Hf Hf O O O Hf Hf O Hf O Hf O O Hf O O O O O O O O O O Hf Hf O Hf O Hf Hf Hf O O Hf O O O O O O O O Hf O O O O O O Hf O O Hf O Hf Hf O Hf O Hf Hf Hf O O O Ta O O O V O O O O O O V O V Ta O V O O O O O V O O V O O", "tags": "0110000011001011011111110101001001100110111010111110011011000011000001101222211212122212221112222212212111211111211122111211212112221111222121221111111111111111111111111111", "positions_angstrom": [[5.218, 5.362, 8.02], [1.494, 6.223, 11.596], [8.365, 3.85, 9.288], [4.324, 3.213, 6.132], [1.137, 1.319, 5.947], [6.629, 0.207, 6.15], [0.399, 10.289, 8.102], [4.559, 6.758, 7.462], [2.762, 4.779, 9.806], [4.546, 3.16, 11.327], [2.836, 3.386, 5.49], [2.194, 7.564, 6.677], [0.904, 8.772, 10.119], [7.838, 1.337, 8.267], [1.853, 3.476, 9.326], [9.656, 6.043, 10.259], [4.456, 1.588, 6.26], [8.814, 8.798, 9.553], [6.981, 7.256, 11.22], [8.696, 0.474, 11.725], [5.528, 5.082, 9.583], [4.656, 9.604, 9.383], [4.1, 10.183, 10.773], [5.808, 3.923, 10.727], [0.028, 6.51, 5.529], [10.188, 10.379, 11.924], [10.154, 7.907, 7.682], [10.371, 6.291, 11.729], [5.563, 3.87, 5.255], [4.366, 4.037, 7.554], [3.096, 2.624, 11.707], [4.326, 9.26, 6.309], [7.028, 4.199, 5.957], [9.611, 4.843, 9.151], [10.198, 7.839, 12.2], [3.38, 8.829, 8.674], [7.637, 2.713, 6.166], [6.016, 8.733, 9.548], [8.176, 1.243, 13.01], [1.472, 2.885, 6.226], [4.199, 6.204, 11.666], [7.54, 9.861, 11.437], [7.403, 8.624, 10.402], [0.607, 7.782, 6.359], [2.816, 5.338, 11.376], [0.201, 0.11, 6.48], [0.602, 9.085, 11.695], [6.412, 4.85, 11.94], [3.143, 1.282, 12.609], [1.223, 2.862, 18.119], [5.851, 7.102, 13.521], [1.792, 2.91, 7.818], [9.182, 0.542, 6.169], [5.848, 6.388, 12.042], [7.959, 2.316, 9.535], [9.522, 5.233, 7.579], [6.532, 2.581, 10.211], [2.272, 2.278, 10.339], [10.381, 8.952, 8.915], [7.81, 1.194, 6.665], [5.103, 0.162, 6.702], [3.623, 8.076, 7.248], [0.347, 3.928, 9.595], [8.929, 1.534, 10.531], [5.194, 0.178, 8.309], [0.514, 9.245, 5.645], [6.644, 5.122, 7.252], [0.252, 3.848, 5.753], [9.777, 5.136, 5.991], [3.429, 10.211, 12.247], [2.512, 4.019, 12.344], [8.309, 4.967, 5.27], [9.584, 1.783, 16.598], [5.227, 8.544, 22.703], [5.228, 5.825, 22.519], [1.73, 7.079, 24.1], [1.729, 5.826, 22.519], [9.709, 4.511, 18.512], [8.852, 5.405, 20.172], [5.225, 1.824, 24.092], [6.969, 1.433, 18.132], [3.475, 0.531, 24.457], [3.581, 7.023, 20.653], [6.976, 9.662, 22.989], [-0.023, 4.417, 23.006], [1.724, 3.299, 22.71], [9.93, 8.329, 18.757], [6.973, 2.971, 24.526], [8.724, 1.824, 24.095], [8.726, 3.302, 22.714], [5.457, 6.886, 18.99], [1.695, 3.241, 20.133], [0.34, 0.363, 18.56], [6.976, 8.226, 24.522], [1.72, 0.576, 22.505], [8.731, 5.83, 22.525], [8.723, 0.577, 22.506], [1.729, 8.546, 22.702], [1.62, 8.357, 19.593], [-0.026, 2.971, 24.528], [5.225, 0.573, 22.505], [2.879, 10.168, 18.36], [3.476, 4.414, 22.999], [1.686, 0.094, 20.205], [0.176, 4.58, 20.951], [5.045, 5.554, 20.424], [3.478, 8.228, 24.521], [1.578, 6.466, 20.528], [5.105, 0.693, 20.338], [6.841, 6.41, 17.324], [3.48, 7.16, 14.867], [5.546, 2.678, 19.962], [5.228, 7.078, 24.101], [6.91, 4.444, 18.213], [3.4, 4.421, 20.89], [0.359, 1.789, 20.567], [6.973, 0.529, 24.462], [3.48, 5.782, 24.474], [3.608, 9.776, 20.842], [4.26, 1.658, 17.148], [3.015, 1.698, 20.196], [3.478, 9.662, 22.985], [6.95, 4.946, 20.877], [9.922, 7.133, 14.928], [6.978, 5.783, 24.479], [1.785, 5.132, 19.055], [8.728, 8.549, 22.711], [10.323, 9.764, 20.847], [8.922, 0.717, 20.372], [5.227, 3.298, 22.707], [-0.015, 5.783, 24.482], [1.723, 1.824, 24.093], [10.127, 7.022, 20.385], [3.837, 8.365, 19.129], [6.947, 9.876, 17.451], [5.396, 9.763, 18.818], [-0.022, 9.664, 22.987], [-0.028, 0.529, 24.462], [8.73, 7.081, 24.107], [8.424, 1.305, 14.915], [6.976, 4.416, 23.004], [4.092, 9.795, 15.804], [3.474, 2.972, 24.522], [-0.018, 8.227, 24.521], [9.174, 5.06, 14.713], [2.337, 4.961, 16.521], [8.464, 3.359, 14.656], [9.723, 5.333, 12.864], [3.471, 6.143, 16.39], [2.052, 9.357, 12.36], [7.762, 5.8, 15.689], [3.169, 7.324, 17.565], [8.497, 9.84, 18.859], [5.023, 5.545, 16.629], [0.213, 6.631, 17.661], [6.94, 2.892, 18.971], [0.37, 8.918, 16.915], [0.54, 5.031, 17.58], [4.903, 8.317, 14.69], [6.97, 0.084, 20.876], [9.715, 8.593, 15.729], [8.244, 6.827, 18.838], [9.5, 10.035, 14.817], [6.959, 0.351, 15.759], [8.352, 8.354, 16.85], [4.481, 9.516, 13.268], [0.564, 1.5, 17.301], [1.738, 0.98, 16.138], [5.958, 8.16, 16.35], [3.312, 0.417, 16.828], [0.001, 4.566, 15.919], [8.327, 2.703, 19.984]]}, "run_times": ["melt and quench of 2 cells with the learned potential PET-MAD, 64 runs (172 atoms): 4,335 to 5,712 s each on 4 vCPUs (AMD EPYC).", "r²SCAN relaxation, 128 runs (172 atoms): 114 to 1,247 s each on 16 vCPUs (AMD EPYC, Intel Xeon).", "HSE06 single point, 4 runs (172 atoms): 740 to 2,369 s each on 16 vCPUs (AMD EPYC, Intel Xeon)."]}